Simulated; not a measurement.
{"formula": "CaTe", "space_group": "Fm-3m", "property": "refractive index and optical absorption", "method": {"name": "r²SCAN with spin–orbit coupling, by independent particles, with the shift that would give HSE06's gap without the coupling, and without excitons, local fields or phonons", "program": "dft", "known_error": "In our tests it missed 15 measured gaps of compounds of Tl, Pb or Bi by 0.4 eV on average, mostly too low, and eight refractive indices were 4% too high."}, "notes": ["Each transition is smeared by 0.1 eV, which limits how well an onset is placed.", "The onsets share the error of HSE06's gap. In our tests on 150 semiconductors to which it gave 1 to 4 eV, HSE06 missed the measured gap by 0.3 eV on average, and was up to about 1 eV too narrow in ionic ones.", "The remaining notes are on the crystal's structure and ground state.", "The gap in r²SCAN+rVV10 is typically 20 to 30% too narrow, by our tests.", "With spin–orbit coupling a gap in r²SCAN+rVV10 is usually too narrow, so it needn't be nearer the real one than the gap without."], "caution": "Some of these results are doubtful; see the notes after them.", "values": {"refractive_index_at_long_wavelengths": 2.41, "electronic_permittivity": 5.83, "refractive_index_at_589_nm": 2.59, "abbe_number": null, "onset_of_direct_absorption_at_1_per_μm_eV": 3.28, "onset_above_band_gap_eV": 1.27, "onset_of_direct_absorption_at_10_per_μm_eV": 3.45, "direct_absorption_at_589_nm_per_μm": 0, "efficiency_of_an_ideal_solar_cell_0.5_μm_thick_by_direct_absorption_percent": 1.3}, "structure": {"cell": {"a": 6.348}, "sites": [["Ca", "4a", 0, 0, 0], ["Te", "4b", 0.5, 0.5, 0.5]], "relaxed_in": "r²SCAN+rVV10", "starting_structure": "a measured one from the Crystallography Open Database"}, "ground_state": {"method": "r²SCAN+rVV10", "program": "dft", "energy_above_hull_meV_per_atom": 0, "magnetic_order": "none"}, "notes_on_the_results": {"notes": ["Every transition is moved up by 0.47 eV, which without the coupling would make the least direct gap 3.51 eV, as in HSE06. The coupling narrows r²SCAN's least direct gap by 0.23 eV, to 2.81 eV, which the shift makes 3.28 eV. It narrows r²SCAN's band gap by 0.28 eV, and the same change turns the 2.29 eV in HSE06 into 2.01 eV.", "Up to 10 eV, the mean ε₂, smoothed, has a peak of 9.7 at 5.8 eV.", "The index rises by 0.1550 from 656 to 486 nm, for an Abbe number of 10.3, which doesn't count, since the crystal absorbs at or near those wavelengths.", "Sunlight (AM1.5G) offers 14.4 mA/cm² above the band gap of 2.01 eV, of which a film 500 nm thick on a mirror, with no reflection at its front, absorbs 0.9. With only the radiative loss of a perfect absorber with that gap, a film's efficiency would be 1.3%. That counts only direct absorption. With so indirect a gap a real film also absorbs with a phonon's help, as silicon does, and could be far more efficient.", "Without the coupling, by the same functional and shift, absorption would reach 1 per μm at 3.51 eV, which is 1.22 eV above its band gap of 2.29 eV; the index at 589 nm would be 2.58; a film's efficiency would be 0.7%.", "The remaining notes are on the crystal's structure and ground state.", "Learned potentials relaxed some other structures of this formula and put them higher, and DFT didn't calculate them, so one may still be lower."]}, "run_times": {"this_property": ["r²SCAN single point, 2 runs (2 atoms): 1 s (5×5×5 k-mesh) and 1 s (9×9×9 k-mesh) on 4 vCPUs (AMD EPYC).", "r²SCAN single point with band energies, 4 runs (2 atoms, 5×5×5 k-mesh): from 1 s (bands at 48 k-points) to 2 s (bands at 4 k-points) on 4 vCPUs (AMD EPYC), summing to 5 s.", "HSE06 single point with band energies (2 atoms, 5×5×5 k-mesh, bands at 1 k-point): 3 s on 16 vCPUs (AMD EPYC).", "r²SCAN+SOC single point with band energies (2 atoms, 5×5×5 k-mesh, with a search for the band edges): 10 s on 4 vCPUs (Intel Xeon).", "r²SCAN+SOC single point with independent-particle optics (2 atoms, 7×7×7 k-mesh, 28×28×28 k-mesh for the optics, 34 empty bands): 53 s on 16 vCPUs (AMD EPYC).", "r²SCAN single point with independent-particle optics, 2 runs (2 atoms, 7×7×7 k-mesh, 17 empty bands): 16 s and 53 s (28×28×28 k-mesh for the optics) on 4 vCPUs (Intel Xeon).", "Together these used 21 vCPU-minutes."]}}